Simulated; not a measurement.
{"formula": "Li2(SH)(SeH)", "space_group": "Pm", "property": "electric field gradients and quadrupole couplings", "method": {"name": "r²SCAN", "program": "dft", "known_error": "In our tests on 74 crystals, 83 quadrupole couplings of various elements lay typically 10% from the measured ones, and within 25% four times in five, though small ones can be far off."}, "notes": ["The gradients are for atoms at rest. Vzz is the tensor's principal value of largest size. A coupling is the size of eQVzz/h, for the isotope's tabulated quadrupole moment Q (Stone, IAEA, INDC(NDS)-0833, 2021). A site's number counts its element's sites in the structure's order.", "Our tests had no ²H.", "The remaining notes are on the crystal's structure and ground state.", "The gap in r²SCAN is typically 20 to 30% too narrow, by our tests."], "values": {"sites": {"Li": {"Vzz_1e21_V_per_m2": 0.026, "asymmetry": 0.58, "Vzz_axis": "at 83° to its shortest bond (to S)", "isotope": "7Li", "quadrupole_coupling_size_MHz": 0.026, "highest_NQR_line_MHz": 0.013}, "H1": {"Vzz_1e21_V_per_m2": 1.82, "asymmetry": 0.02, "isotope": "2H", "quadrupole_coupling_size_MHz": 0.126, "highest_NQR_line_MHz": 0.095}, "H2": {"Vzz_1e21_V_per_m2": 2.26, "asymmetry": 0.02, "isotope": "2H", "quadrupole_coupling_size_MHz": 0.157, "highest_NQR_line_MHz": 0.118}, "Se": {"Vzz_1e21_V_per_m2": 40.5, "asymmetry": 0.1}, "S": {"Vzz_1e21_V_per_m2": 17.7, "asymmetry": 0.14, "isotope": "33S", "quadrupole_coupling_size_MHz": 29.7, "highest_NQR_line_MHz": 14.9}}}, "structure": {"cell": {"a": 3.978, "b": 6.238, "c": 4.124, "beta": 91.53}, "sites": [["Li", "2c", 0, 0.2576, 0], ["H", "1a", 0.3918, 0, 0.5275], ["H", "1b", 0.5144, 0.5, 0.3539], ["Se", "1a", 0.0237, 0, 0.5021], ["S", "1b", 0.5021, 0.5, 0.0278]], "relaxed_in": "r²SCAN", "starting_structure": "a calculated one from the Open Quantum Materials Database"}, "ground_state": {"method": "r²SCAN", "program": "dft", "energy_above_hull_meV_per_atom": 2, "magnetic_order": "none"}, "run_times": {"this_property": ["r²SCAN single point with electric field gradients (6 atoms, 360 k-points): 15 s on 4 vCPUs (Intel Xeon)."]}}